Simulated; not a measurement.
{"formula": "Si2Se", "space_group": "Cmcm", "property": "point defect", "of": {"defect": "N on Se's site"}, "method": {"name": "r²SCAN+rVV10 supercell at one k-point, searched from several starting structures in PBEsol, corrected for its size, and set against HSE06's band edges", "program": "VASP 6.6.1, with our DFT code for the band edges and the permittivity, and pydefect 0.10.1 for the correction", "known_error": "Twenty-four acceptors' levels were 0.26 eV from measured ones on average, and mostly too deep; formation energies were 0.5 eV off for Schottky and Frenkel pairs, nearly all in halides, and a like calculation of neutral oxygen vacancies was 0.8 eV off; those tests had no host whose gap r²SCAN closes."}, "notes": ["Charges from +1 to −1 were calculated, in a supercell of 54 atoms whose images lie 10.8 Å apart. There, at one mean-value k-point, away from Γ, VASP relaxed eight defect structures with PBEsol, and then, with r²SCAN+rVV10, the best at each charge that the defect held. A relaxation stops, often at its first step in the second functional, once it is predicted to gain under 4 meV more in the first or 8 meV in the second, and that gain is counted. One that runs out of steps may have up to 50 meV left. The size correction (after Kumagai and Oba) uses a static permittivity of 7.0 to 10.6 by axis, from our DFT code's perturbation theory with r²SCAN. That functional gives this crystal a direct gap of only 0.07 eV, so the permittivity is a rough one, from a coarse k-mesh that avoids the points of high symmetry."], "caution": "Some of these results are doubtful; see the notes after them.", "values": {"host_band_gap_eV": 0.5, "stable_charges": [0, -1], "transition_levels": [{"charges": "0/-1", "above_valence_band_eV": 0.05, "below_conduction_band_eV": 0.45, "kind": "shallow acceptor"}], "formation_energy_with_fermi_level_at_valence_band_top_eV": {"0": 2.67, "-1": 2.72}, "formation_energy_with_fermi_level_in_mid_gap_eV": 2.47, "growth_for_these_energies": {"favours_the_defect": "most", "chemical_potentials_from_elements_at_0_K_eV": {"N": -2.35, "Se": -0.76}, "in_equilibrium_with": ["the phases into which the crystal would decompose, in its place", "elemental Si", "solid SiSe₂ (structure by analogy)", "solid Si₃N₄ from the Materials Project"]}}, "structure": {"cell": {"a": 3.909, "b": 19.45, "c": 3.606}, "sites": [["Si", "4c", 0, 0.0371, 0.25], ["Si", "4c", 0, 0.6048, 0.25], ["Se", "4c", 0, 0.3201, 0.25]], "relaxed_in": "r²SCAN+rVV10", "starting_structure": "a calculated one from the Alexandria database"}, "ground_state": {"method": "r²SCAN+rVV10", "program": "our DFT code", "energy_above_hull_meV_per_atom": 53, "magnetic_order": "none"}, "notes_on_the_results": {"notes": ["Aligned by the mean electrostatic potential, HSE06's valence-band top lies 0.28 eV below r²SCAN+rVV10's, and its conduction-band bottom 0.18 eV above r²SCAN+rVV10's, whose gap is 0.04 eV with the supercell's settings. Since its bands meet or nearly do, r²SCAN+rVV10's edges needn't be the same states as HSE06's, so whatever rests on them is rough. Unless it is said below, a deep level stays put while those edges move, so its depth changes by that edge's shift.", "The level (0/−1) is shallow: no deeper state of its hole was found by a search that began in PBEsol, and a hydrogen-like model with a calculated band mass of 0.3 free-electron masses binds it by roughly 0.053 eV.", "At a charge of −1, it has 2 Si at 1.67 Å, where Se had 2 Si at 2.32 Å, and lies 0.7 Å off the site.", "These energies put the crystal 53 meV per atom above its competing phases of other formulas, so it is taken as level with them, which narrows the chemical potentials' range or fixes them.", "With the Fermi level at the valence-band top, the formation energy is 4.17 eV at a charge of +1. By these runs that charge is never stable, and in a larger cell the defect may not keep it.", "N₂ is taken as no richer than at 1000 K and 1 bar, and all else is at 0 K. No growth is in equilibrium with so unstable a crystal. Its own atoms' chemical potentials are on average 0.05 eV higher than those that are used, and one element's may be many times that, which would shift the formation energies, but not the levels.", "With so narrow a gap in r²SCAN the bands are far from parabolic, so the band mass is rough, and so is a shallow level's depth. Only the nearest neighbours are listed, so longer bonds may be left out.", "The remaining notes are on the crystal's structure and ground state.", "The ground state's bands, in r²SCAN+rVV10, touch or overlap only slightly, and that functional can close a real gap."]}, "run_times": {"this_property": ["Our DFT code, r²SCAN single point, 2 runs (6 atoms): 5 s (80 k-points) and 9 s (640 k-points) on 4 vCPUs (AMD EPYC).", "Our DFT code, r²SCAN single point with band energies (6 atoms, 320 k-points, bands at 288 k-points): 5 s on 16 vCPUs (AMD EPYC).", "Our DFT code, r²SCAN single point with band energies (6 atoms, 320 k-points, bands at 4 k-points): 6 s on 4 vCPUs (AMD EPYC).", "Our DFT code, HSE06 single point with band energies, 2 runs (6 atoms, 100 k-points): 16 s (bands at 1 k-point) and 37 s (bands at 4 k-points) on 16 vCPUs (AMD EPYC).", "Our DFT code, r²SCAN single point with band energies (6 atoms, 160 k-points, bands at 4 k-points): 11 s on 4 vCPUs (Intel Xeon Platinum 8124M).", "Our DFT code, r²SCAN DFPT permittivity and Born charges with their ground state (6 atoms, 60 k-points): 2.5 min on 4 vCPUs (Intel Xeon 6975P-C).", "Our DFT code, r²SCAN DFPT Γ-point phonons with their ground state (6 atoms, 60 k-points): 5.3 min on 4 vCPUs (Intel Xeon Platinum 8488C).", "pydefect, finite-size charge corrections, 8 runs: 1 to 4 s each on 4 vCPUs, summing to 20 s.", "Its runs, timed or not, include those on the perfect crystal, and any on an element, but not those behind its hull of competing phases."]}}